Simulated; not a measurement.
{"step": "Si–Si + H₂O → Si–OH + H–Si", "site": "a vacancy of O", "place": "5.6 Å into the amorphous SiO₂ from interface 1, the Si face, (0001), of 4H-SiC under nitrided SiO₂", "stack": "nitrided SiO₂ on the polar faces of 4H-SiC", "series": ["the reactions of one O vacancy (at O260, a vacancy of O) in a stack of nitrided SiO₂ on the polar faces of 4H-SiC, by the reagent", "the step Si–Si + H₂O → Si–OH + H–Si, at the O vacancy of amorphous SiO₂ in a stack of nitrided SiO₂ on the polar faces of 4H-SiC, by its depth at interface 1, the Si face, (0001), of 4H-SiC under nitrided SiO₂"], "model": "The clean cell has 283 atoms and is 11.1 × 11.1 Å in the plane. It repeats 15 Å of 4H-SiC and 12 Å of amorphous SiO₂, with no vacuum. In the plane the 4H-SiC has r²SCAN's lattice constant (a = 3.078 Å). The film is one small, fully bonded network of about 2.3 g/cm³, which stands in for the glass. It has five N atoms near interface 1, but its band edges and permittivity are taken as the pure oxide's. Interface 1 has six Si–O and five Si–N bonds to the film, with one C adatom on three Si. Interface 2 has three C–Si and three C–O bonds to the film, with eight threefold N atoms in place of C. The cell is one of 48 networks that were annealed by switching bonds under a model of springs, with three H atoms on chosen sorts of site. The learned potential PET-MAD relaxed the lowest, and r²SCAN chose among eight for a low energy, a clean gap, a small field in the channel and a usual density. The cell was aged until 47 anneals and pushes with PET-MAD proposed nothing that r²SCAN put 0.01 eV lower. r²SCAN then relaxed its atoms and its period. A real interface has many local structures, and this is only one.", "method": "Plane-wave PAW DFT in our DFT code, with waves that fade out about a cutoff of 510 eV and end at 561, the one k-point (¼, ¼, ¼) and 0.01 eV of Gaussian smearing. A model of springs sketched routes for this step, with its possible partners and the sides from which they meet. A learned potential followed those, and proposed 4 routes. The meta-GGA r²SCAN took a single point at each one's top, and relaxed the ends of the lowest 3, with all atoms free in a fixed lattice. It ran a climbing-image nudged elastic band of five inner images on 2 of them, and the one with about the lowest top is given, with a preference for the named bonds and for low ends. The screened hybrid HSE06 then relaxed that route's ends and band again. The values in the double range-separated hybrid HISS are single points on HSE06's structures. The values in r²SCAN+rVV10 and the GGA RPBE are single points on r²SCAN's structures. The periodic images of each stage's fitted dipole are removed by this study's own model of layered dielectrics. Every functional's start, top and end were solved with a search for lower electronic states. This is one step at one site of one model, and another mechanism can be lower. The energies have no vibrations, tunnelling or temperature.", "known_errors": "Against 10 measured activation energies of H₂'s reaction with dangling bonds and of the H's loss, with zero-point terms, HSE06 was 0.35 eV off on average (16% of their size). That missed our marks, but beat predicting no change between like cases. The others' mean misses were: HISS 0.36 eV (17%), r²SCAN 0.39 eV (18%). At the Si and Ge of a channel, its barriers counted from H₂ in the gas were on average 0.33 eV too low (21%), and its energies to free an H atom 0.48 eV too high (18%). Some of the measured barriers count from H₂ dissolved in the oxide, which could move that first error by 0.1 eV (6%) either way. Those are all in Si, SiGe, SiC or SiO₂, and no other material's, passivant's or step's energy was checked. In 162 cases drawn at random, a wider search from another seed found a top over 0.1 eV lower in r²SCAN for 11, by up to 1.05 eV (65% of its barrier). In 124 cases, VASP's r²SCAN barrier on the same structures differed by 0.01 eV on average (0.9%). A site alone was relaxed once from the clean stack's structure, with no search for lower forms. ", "notes": ["In HSE06 and r²SCAN an atom over 5 Å away moves by over 0.4 Å between the ends, so the energies may include a change in the stack itself."], "conventions": "The reaction energy is the end's less the start's. Each is this route's own local minimum, with the reactants or the products side by side, and their lowest form can lie well under it. Atoms keep their numbers in the clean stack, but for added ones and the site's own H, which follow those, and z runs across the layers. Each near atom is given in one periodic image, so a bond may cross the cell's edge. An IAO charge is an atom's charge in our DFT code's intrinsic atomic orbitals.", "bonds_in_HSE06": {"broken": ["Si201–Si212", "O284–H286"], "formed": ["Si201–H286", "Si212–O284"]}, "barrier_eV": {"HSE06": 1.07, "HISS": 1.17, "r²SCAN": 1.1, "r²SCAN+rVV10": 1.1, "RPBE": 0.98}, "reverse_barrier_eV": {"HSE06": 3.37, "HISS": 3.66, "r²SCAN": 3.45, "r²SCAN+rVV10": 3.4, "RPBE": 3.05}, "reaction_energy_eV": {"HSE06": -2.3, "HISS": -2.49, "r²SCAN": -2.34, "r²SCAN+rVV10": -2.3, "RPBE": -2.07}, "eV over the neutral site alone and H₂O in the gas": {"start": {"HSE06": -0.03, "HISS": -0.11, "r²SCAN": -0.28, "r²SCAN+rVV10": -0.51, "RPBE": 0.39}, "top": {"HSE06": 1.03, "HISS": 1.05, "r²SCAN": 0.82, "r²SCAN+rVV10": 0.59, "RPBE": 1.38}, "end": {"HSE06": -2.33, "HISS": -2.6, "r²SCAN": -2.62, "r²SCAN+rVV10": -2.81, "RPBE": -1.68}}, "agreement_of_the_functionals": {"spread_of_the_barrier": "0.19 eV, or 18% of HSE06's barrier", "all_give_the_reaction_energy_one_sign": true}, "paths": {"HSE06": {"distance_along_it_angstrom": [0.0, 2.19, 4.11, 4.63, 6.22, 7.8, 9.19], "uncorrected_energy_eV": [0.0, 0.57, 0.75, 1.02, 1.07, -1.6, -2.3], "lengths_angstrom": {"Si201–Si212": [2.54, 2.64, 3.18, 2.98, 3.57, 3.72, 3.9], "Si201–H286": [3.8, 2.62, 2.29, 2.18, 2.19, 1.45, 1.45], "Si212–O284": [3.47, 2.55, 1.68, 1.75, 1.79, 1.63, 1.62], "O284–H286": [0.96, 0.96, 1.6, 1.22, 1.01, 2.03, 2.47]}}, "r²SCAN": {"distance_along_it_angstrom": [0.0, 1.81, 3.66, 4.02, 5.67, 7.42, 8.81], "uncorrected_energy_eV": [0.0, 0.37, 0.99, 0.93, 1.1, -1.8, -2.34], "lengths_angstrom": {"Si201–Si212": [2.54, 2.63, 2.89, 2.82, 3.55, 3.72, 3.89], "Si201–H286": [3.81, 2.95, 2.24, 2.3, 2.22, 1.44, 1.44], "Si212–O284": [3.45, 2.92, 1.84, 1.92, 1.79, 1.63, 1.62], "O284–H286": [0.97, 0.96, 1.03, 1.0, 1.02, 2.14, 2.48]}}}, "hydrogen's_vibrations_in_r²SCAN": {"moving_atoms_with_all_others_held": ["H286"], "harmonic_modes_per_cm": {"start": [604, 1188, 3584], "top": [908, 1151, 2736], "end": [785, 936, 2411]}, "note": "The top's unstable mode needs atoms that are held here, so it isn't among these, and the top's zero-point term keeps a mode too many.", "zero_point_energy_to_add_eV": {"barrier": {"H": -0.036, "D": -0.025}, "reverse_barrier": {"H": 0.041, "D": 0.029}, "reaction_energy": {"H": -0.077, "D": -0.055}}}, "rates": {"about": "Estimates as (kT/h) exp(−barrier/kT), with any zero-point term above, and with no entropy or tunnelling. They are for atoms that already lie as at that end, so the supply of a reactant isn't in them. A barrier under 0.15 eV has none, nor has a path with no top between its ends, or an end that is held or that lies over a dip. The isotope ratio is from the harmonic partition functions of the modes above. An error of 0.1 eV is a factor of 18 at 125 °C, and of 6 at 400 °C.", "forward at 125 °C": {"log10_per_second": {"HSE06": -0.2, "HISS": -1.4, "r²SCAN": -0.5, "r²SCAN+rVV10": -0.5, "RPBE": 1.0}, "spread_in_decades": 2.4, "rate_over_that_with_D_for_every_moving_H": 1.4}, "forward at 400 °C": {"log10_per_second": {"HSE06": 5.4, "HISS": 4.7, "r²SCAN": 5.2, "r²SCAN+rVV10": 5.2, "RPBE": 6.1}, "spread_in_decades": 1.4, "rate_over_that_with_D_for_every_moving_H": 1.2}, "reverse at 125 °C": {"log10_per_second": {"HSE06": -30.3, "HISS": -33.9, "r²SCAN": -31.3, "r²SCAN+rVV10": -30.6, "RPBE": -26.2}, "spread_in_decades": 7.7, "rate_over_that_with_D_for_every_moving_H": 0.7}, "reverse at 400 °C": {"log10_per_second": {"HSE06": -12.4, "HISS": -14.6, "r²SCAN": -13.0, "r²SCAN+rVV10": -12.6, "RPBE": -10.0}, "spread_in_decades": 4.6, "rate_over_that_with_D_for_every_moving_H": 0.9}}, "electrons_in_HSE06": {"gap of 4H-SiC, eV": 3.13, "start": {"iao_charges": {"O284": -0.78, "H285": 0.4, "H286": 0.39, "Si201": 1.37, "Si212": 1.42}}, "top": {"iao_charges": {"O284": -0.65, "H285": 0.45, "H286": 0.41, "Si201": 0.84, "Si212": 1.83}, "localised orbitals over the valence edge of 4H-SiC": [{"eV": 1.27, "spin": "both", "filling": 1.0, "largest_shares": {"Si201": 0.56}}]}, "end": {"iao_charges": {"O284": -0.85, "H285": 0.42, "H286": -0.17, "Si201": 1.57, "Si212": 1.83}, "localised orbitals over the valence edge of 4H-SiC": [{"eV": -2.36, "spin": "both", "filling": 1.0, "largest_shares": {"H286": 0.12, "O272": 0.1, "O284": 0.1, "O240": 0.04}}]}}, "ends_in_HSE06": {"start": [{"atom": "O284", "bonds_angstrom": {"H285": 0.958, "H286": 0.965}, "bond_angles_degrees": [104.6]}, {"atom": "H285", "bonds_angstrom": {"O284": 0.958}}, {"atom": "H286", "bonds_angstrom": {"O284": 0.965}}, {"atom": "Si201", "bonds_angstrom": {"O258": 1.611, "O266": 1.633, "O272": 1.651, "Si212": 2.543}, "bond_angles_degrees": [93.3, 102.3, 106.5, 107.6, 115.2, 127.4]}, {"atom": "Si212", "bonds_angstrom": {"O227": 1.634, "O259": 1.639, "O240": 1.648, "Si201": 2.543}, "bond_angles_degrees": [101.6, 103.5, 107.1, 107.6, 117.2, 119.1]}], "end": [{"atom": "O284", "bonds_angstrom": {"H285": 0.957, "Si212": 1.622}, "bond_angles_degrees": [118.2]}, {"atom": "H285", "bonds_angstrom": {"O284": 0.957}}, {"atom": "H286", "bonds_angstrom": {"Si201": 1.445}}, {"atom": "Si201", "bonds_angstrom": {"H286": 1.445, "O266": 1.619, "O258": 1.62, "O272": 1.635}, "bond_angles_degrees": [101.8, 105.6, 110.2, 111.6, 113.6, 114.2]}, {"atom": "Si212", "bonds_angstrom": {"O259": 1.617, "O284": 1.622, "O227": 1.624, "O240": 1.625}, "bond_angles_degrees": [106.4, 108.1, 109.1, 109.3, 111.2, 112.8]}]}, "near_atoms_in_HSE06_angstrom": {"start": {"H286": [0.22, 1.31, -2.01], "O284": [0.28, 1.73, -1.15], "H285": [1.11, 1.42, -0.79], "O266": [-0.37, -1.16, -1.22], "Si201": [-0.62, -1.55, 0.35], "Si212": [-0.32, 0.37, 1.99], "O258": [0.78, -2.24, 0.76], "Si199": [-0.33, -1.35, -2.8], "O227": [-1.67, 1.12, 2.52], "O256": [3.11, -1.43, -0.25], "O259": [0.35, -0.4, 3.28], "Si209": [2.18, -2.7, 0.18], "O240": [0.68, 1.62, 1.59], "O268": [0.16, 0.09, -3.45], "O247": [-0.79, 3.74, 0.9], "O261": [-2.18, 3.19, -1.32], "O225": [-3.34, -0.59, -1.14], "O272": [-1.76, -2.74, 0.4], "O239": [-3.76, 0.53, 1.19], "Si216": [-3.1, 0.39, 2.65], "Si215": [0.57, 3.26, 1.64], "O273": [1.94, -3.51, -1.19], "Si193": [-1.35, 4.31, -0.5], "O276": [-2.74, -1.12, 3.11], "O265": [-0.04, -2.96, 3.11], "Si207": [-4.29, 0.46, -0.32], "Si200": [0.77, -1.83, 3.91], "O282": [2.16, 3.37, -2.39], "O226": [-0.01, 4.71, -1.29], "O232": [-0.28, 3.36, -3.5], "Si210": [0.76, 4.21, -2.59], "Si214": [-2.27, -4.26, 0.72], "Si191": [-1.13, -4.08, 3.48], "O279": [-1.67, -4.73, 2.13]}, "top, those over 0.1 Å from the start": {"H286": [0.0, 0.0, 0.0], "O284": [0.55, 0.51, 0.67], "H285": [1.47, 0.21, 0.53], "Si201": [-0.96, -1.95, 0.31], "Si212": [0.03, 0.81, 2.35], "O258": [0.64, -2.36, 0.73], "O227": [-1.51, 1.19, 2.47], "O256": [3.0, -1.33, -0.08], "O259": [0.5, -0.35, 3.34], "Si209": [2.09, -2.69, 0.21], "O240": [0.97, 2.11, 2.5], "O247": [-0.55, 3.38, 0.84], "O261": [-1.99, 2.78, -1.33], "O225": [-3.44, -0.65, -1.16], "O272": [-1.58, -3.45, -0.14], "O239": [-3.65, 0.64, 1.15], "Si216": [-2.98, 0.47, 2.6], "Si215": [0.69, 3.59, 1.85], "O273": [2.01, -3.42, -1.22], "Si193": [-1.32, 3.97, -0.46], "O276": [-2.67, -1.0, 3.15], "O265": [-0.21, -2.86, 3.15], "O282": [2.09, 3.37, -2.28], "O226": [-0.13, 4.66, -1.29], "Si214": [-2.28, -4.63, 0.68], "Si191": [-1.28, -4.0, 3.5]}, "end, those over 0.1 Å from the start": {"H286": [-1.63, -1.38, 0.97], "O284": [0.14, 0.34, 0.95], "H285": [1.0, 0.36, 0.53], "O266": [-0.38, -1.34, -1.28], "Si201": [-0.75, -2.12, 0.1], "Si212": [0.03, 0.87, 2.48], "O258": [0.72, -2.38, 0.73], "O227": [-1.52, 1.27, 2.76], "O256": [3.14, -1.42, -0.14], "O259": [0.49, -0.24, 3.56], "O240": [1.0, 2.16, 2.59], "O247": [-0.5, 3.35, 0.86], "O261": [-1.94, 2.76, -1.34], "O272": [-1.5, -3.54, -0.2], "O239": [-3.49, 0.68, 1.16], "Si216": [-2.96, 0.55, 2.68], "Si215": [0.73, 3.6, 1.89], "Si193": [-1.27, 3.91, -0.44], "O276": [-2.7, -0.98, 3.14], "O265": [-0.25, -2.72, 3.16], "Si207": [-4.2, 0.45, -0.27], "Si200": [0.74, -1.78, 4.0], "O282": [2.12, 3.36, -2.27], "O226": [-0.09, 4.64, -1.28], "Si214": [-2.22, -4.69, 0.68], "Si191": [-1.25, -3.93, 3.49], "O279": [-1.56, -4.74, 2.15]}}, "other_routes_in_r²SCAN": ["Its end relaxed to the start's bonds, or most of the way.", "Its top lies 0.05 eV over the given one's."], "run_times": ["r²SCAN relaxation in our DFT code (283 atoms): 42 s on 16 vCPUs (AMD EPYC).", "r²SCAN single point with a search for lower states in our DFT code, 5 runs (282 to 285 atoms): 96 to 188 s each on 16 vCPUs (AMD EPYC, AMD EPYC 9755).", "sketches of the reaction's routes from a model of springs: 5 s on 2 vCPUs (AMD EPYC).", "searches for saddles and their ends with a learned potential, and not DFT (285 atoms): 111 s on one shared H100.", "r²SCAN single point in our DFT code, 4 runs (285 atoms): 34 to 59 s each on 16 vCPUs (AMD EPYC, Intel Xeon).", "r²SCAN relaxation of a reaction's end in our DFT code, 7 runs (282 to 285 atoms): 66 to 430 s each on 16 vCPUs (AMD EPYC, Intel Xeon, Intel Xeon 6975P-C).", "r²SCAN elastic band in our DFT code, 2 runs (285 atoms): 1,184 to 1,788 s each on 16 vCPUs (AMD EPYC).", "HSE06 relaxation in our DFT code (283 atoms): 272 s on 16 vCPUs (AMD EPYC).", "HSE06 single point with a search for lower states in our DFT code, 5 runs (282 to 285 atoms): 31 to 34 s each on one H100.", "HSE06 relaxation of a reaction's end in our DFT code, 2 runs (285 atoms): 278 to 345 s each on 16 vCPUs (AMD EPYC).", "HSE06 elastic band in our DFT code (285 atoms): 3,741 s on 32 vCPUs (Intel Xeon).", "HSE06 relaxation of a reaction's end in our DFT code (282 atoms): 14 s on one H100.", "HISS single point with a search for lower states in our DFT code, 4 runs (282 to 285 atoms): 45 to 47 s each on one H100.", "HISS single point with a search for lower states in our DFT code (283 atoms): 56 s on one H200.", "RPBE single point with a search for lower states in our DFT code, 5 runs (282 to 285 atoms): 78 to 224 s each on 16 vCPUs (AMD EPYC, AMD EPYC 9755, Intel Xeon).", "r²SCAN+rVV10 single point with a search for lower states in our DFT code, 5 runs (282 to 285 atoms): 98 to 302 s each on 16 vCPUs (AMD EPYC, Intel Xeon).", "r²SCAN displacements of hydrogen in our DFT code, 3 runs (285 atoms): 143 to 187 s each on 16 vCPUs (AMD EPYC, Intel Xeon)."]}